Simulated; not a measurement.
{"series": "Binding of L, with a charge of −1, to give Ba(II) with 1 × L, at a net charge of +1", "what_changes": "the ligand L", "about": "These values are gathered from the members' own records, and the series may have further members that aren't given here. A pair of members is compared in the methods that have both. The methods disagree on it if two put it in opposite orders, each by more than any stated margin, and it's otherwise too close to tell if one is within that margin. Signs are counted likewise. A percentage is null where the mean size is within the margin. Agreement between methods doesn't show that they're right.", "quantities": [{"quantity": "log₁₀ K of binding, with 12 outer waters", "methods_and_checks": ["Single points in def2-TZVPD and SMD water, with any CCSD(T) in a local approximation (DLPNO) and near its basis limit, on B3LYP-D4's structures and vibrations of the lowest forms that a learned potential proposed, at 25 °C. Any CCSD(T) has ωB97M-V's outer waters. All methods share their arrangements, which scatter by about 6 kJ/mol a solute, so small differences between members may be chance. Against 553 binding constants that were measured, or follow from measured constants, ωB97M-V's values with 12 outer waters were 2.5 powers of ten off on average (50% of their mean size), with a mean error of +1.8. The other methods' average misses were: PBE0-D3(BJ) 3.3, r²SCAN-D4 2.9, CCSD(T) 2.5 (on 131). Between like-charged cases that differ only in the ion or the ligand, the 2741 changes were off by 67% of their measured mean size, and 92% of the 1754 of a power of ten or more had the right sign. Within one oxidation state, the 2708 changes were off by 67% of their measured mean size, and 92% of the 1736 of a power of ten or more had the right sign. The check of ωB97M-V, whose marks were 2 powers of ten, 50% and 85%, was missed."]}, {"quantity": "log₁₀ K of binding, with no outer waters", "methods_and_checks": ["Single points in def2-TZVPD and SMD water, with any CCSD(T) in a local approximation (DLPNO) and near its basis limit, on B3LYP-D4's structures and vibrations of the lowest forms that a learned potential proposed, at 25 °C. Each species' form was chosen by ωB97M-V, allowing for outer waters, and so needn't be its lowest without them, or in another method. Against 553 binding constants that were measured, or follow from measured constants, ωB97M-V's values with no outer waters were 9.3 powers of ten off on average (185% of their mean size), with a mean error of +9.3. The other methods' average misses were: PBE0-D3(BJ) 10.0, r²SCAN-D4 10.1, LC-ωPBE-D3(BJ) 10.4, CCSD(T) 9.1 (on 188). Between like-charged cases that differ only in the ion or the ligand, the 2741 changes were off by 121% of their measured mean size, and 93% of the 1754 of a power of ten or more had the right sign. Within one oxidation state, the 2708 changes were off by 120% of their measured mean size, and 93% of the 1736 of a power of ten or more had the right sign. The check of ωB97M-V, whose marks were 2 powers of ten, 50% and 85%, was missed."]}, {"quantity": "the product's shortest bond from the centre to that ligand, in Å", "methods_and_checks": ["B3LYP-D4 in C-PCM water, with no outer waters. Each species' form was chosen by ωB97M-V, allowing for outer waters, and so needn't be its lowest without them, or in another method."], "members": [{"member": "acetate, as C₂H₃O₂⁻", "note": "In [Ba(C₂H₃O₂)(H₂O)₈]⁺.", "B3LYP-D4": 2.78}, {"member": "acetylacetonate, as C₅H₇O₂⁻", "note": "In [Ba(C₅H₇O₂)(H₂O)₇]⁺.", "B3LYP-D4": 2.702}, {"member": "bromide, as Br⁻", "note": "In [BaBr(H₂O)₇]⁺.", "B3LYP-D4": 3.528}, {"member": "chloride, as Cl⁻", "note": "In [BaCl(H₂O)₇]⁺.", "B3LYP-D4": 3.202}, {"member": "fluoride, as F⁻", "note": "In [BaF(H₂O)₇]⁺.", "B3LYP-D4": 2.491}, {"member": "glycinate, as C₂H₄NO₂⁻", "note": "In [Ba(C₂H₄NO₂)(H₂O)₈]⁺.", "B3LYP-D4": 2.796}, {"member": "nitrate, as NO₃⁻", "note": "In [Ba(NO₃)(H₂O)₈]⁺.", "B3LYP-D4": 2.89}, {"member": "peroxide, as HO₂⁻", "note": "In [Ba(HO₂)(H₂O)₈]⁺.", "B3LYP-D4": 2.907}, {"member": "phosphate, as H₂PO₄⁻", "note": "In [Ba(H₂PO₄)(H₂O)₈]⁺.", "B3LYP-D4": 2.745}, {"member": "silicate, as H₃SiO₄⁻", "note": "In [Ba(H₃SiO₄)(H₂O)₈]⁺.", "B3LYP-D4": 2.94}]}]}